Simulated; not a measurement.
{"material": "amorphous Ta₀.₈La₀.₂O₂.₃ on 4H-SiC", "family": "amorphous insulators on GaN and silicon carbide", "design": {"channel": "4H-SiC", "host": "Ta", "guest": "La", "share": 0.2, "nitrogen": 0}, "what": "one cell of amorphous Ta₀.₈La₀.₂O₂.₃", "formula": "La6Ta24O69", "method": "Quenched from the melt with the learned potential PET-MAD, which also gave the vibrations, and relaxed with its cell in r²SCAN (our DFT code). The gap with vibrations is from one snapshot, so its difference from the gap at rest is noisy. A gap is at Γ. It passes over one filled level for every 20 anions, and up to as many empty ones that are spread over fewer than ten atoms. The optical permittivity is from r²SCAN in VASP.", "check_against_measurements": {"summary": "Barriers for holes were compared with 18 photoemission values from three groups, mostly of simple oxides on GaN. A change of insulator within one group's values was 0.63 eV off, against 1.03 eV for predicting no change, but among the metal oxides alone it was hardly better than predicting no change. Barriers for electrons failed the same check (1.6 eV off, no better than no change), and oxynitrides, the interface's own dipole and the other properties are unchecked.", "properties": {"barrier for holes": {"bar": "missed, with an error in a change of 0.63 eV, where 0.5 was allowed and predicting no change gives 1.03", "least_change_taken_as_resolved": "0.65 eV"}}, "failed": {"barrier for electrons": "an error in a change of 1.63 eV, against a bar of 0.50 and 1.60 for predicting no change"}}, "known_limit": "Against 12 measured cases on GaN and SiC, ten of this method's conduction edges were within about 0.8 eV, as often high as low. MgO's was about 3 eV too low, and that of an oxide of Al and Ti 1.5 eV too high. So a change in the barrier for electrons between insulators was no better than predicting none.", "caveats": ["By our own rule, a cell is partly crystallised if its cations' strongest Bragg peak is over half a perfect crystal's. Glassy ones have 0.15 to 0.4 of it, and some lie between.", "The hybrid's gaps of these glasses can miss those of real films by about 2 eV either way. Silica's is 9.9 eV against a measured 8.9 (Afanas'ev and Stesmans, 2000), and MgO's barriers on GaN are 2.3 eV for holes and 0.1 for electrons, against a measured 1.2 and 2.8 (Supardan and colleagues, 2019)."], "quench_ps": 14.4, "partly_crystallised": false, "density_g_cm3": 6.577, "optical_permittivity_zz": 3.782, "gap_ev": {"r2scan": 4.104, "hse06": 5.175, "dielectric_dependent_pbe0": 6.077, "dielectric_dependent_pbe0_with_vibrations": 5.809}, "cations": {"La": {"anions_around": 7.333, "median_bond_angstrom": 2.544}, "Ta": {"anions_around": 5.542, "median_bond_angstrom": 1.957}}, "largest_force_left_ev_angstrom": 0.041, "structure_from_learned_potential": {"lattice_angstrom": [[11.622, 0.0, 0.0], [0.0, 11.622, 0.0], [0.0, 0.0, 11.622]], "sites_fractional": [["O", 0.3335, 0.6141, 0.4731], ["O", 0.3472, 0.8746, 0.9092], ["O", 0.2149, 0.6025, 0.2796], ["La", 0.6498, 0.0553, 0.45], ["La", 0.7069, 0.307, 0.9986], ["O", 0.2196, 0.39, 0.2636], ["Ta", 0.8286, 0.0244, 0.2221], ["Ta", 0.3177, 0.4962, 0.3657], ["O", 0.226, 0.9966, 0.0401], ["O", 0.1776, 0.7249, 0.6706], ["Ta", 0.3164, 0.716, 0.9501], ["O", 0.1423, 0.474, 0.4475], ["O", 0.7443, 0.4978, 0.5857], ["Ta", 0.3462, 0.9813, 0.2928], ["O", 0.0401, 0.7331, 0.2844], ["O", 0.1522, 0.1579, 0.862], ["O", 0.8649, 0.1242, 0.3383], ["O", 0.8742, 0.889, 0.3056], ["O", 0.4271, 0.9649, 0.15], ["O", 0.4758, 0.5674, 0.6512], ["Ta", 0.4556, 0.2987, 0.577], ["Ta", 0.0613, 0.476, 0.2909], ["O", 0.4548, 0.5102, 0.2812], ["O", 0.7534, 0.9755, 0.8422], ["O", 0.6163, 0.5909, 0.1245], ["O", 0.2537, 0.7622, 0.1078], ["O", 0.1097, 0.3238, 0.7106], ["O", 0.6057, 0.5103, 0.8669], ["Ta", 0.4977, 0.7891, 0.4438], ["O", 0.4136, 0.7863, 0.5839], ["Ta", 0.39, 0.0062, 0.9896], ["O", 0.4883, 0.7178, 0.9952], ["La", 0.614, 0.8305, 0.1194], ["O", 0.3496, 0.5535, 0.0132], ["La", 0.2826, 0.3603, 0.066], ["Ta", 0.6081, 0.5893, 0.3], ["Ta", 0.5186, 0.5454, 0.0037], ["O", 0.5136, 0.3899, 0.0502], ["O", 0.5305, 0.7482, 0.2773], ["Ta", 0.8881, 0.7333, 0.3508], ["O", 0.3281, 0.806, 0.3497], ["O", 0.7507, 0.6844, 0.2789], ["Ta", 0.3245, 0.6555, 0.6412], ["Ta", 0.3072, 0.2038, 0.8239], ["Ta", 0.0942, 0.0807, 0.0173], ["Ta", 0.961, 0.4811, 0.9919], ["O", 0.347, 0.216, 0.6651], ["O", 0.877, 0.748, 0.5039], ["O", 0.9929, 0.338, 0.2919], ["O", 0.3057, 0.1301, 0.3112], ["O", 0.7744, 0.2718, 0.4801], ["O", 0.0825, 0.3779, 0.9439], ["O", 0.0008, 0.9583, 0.9351], ["O", 0.9192, 0.1989, 0.7037], ["O", 0.9443, 0.1644, 0.9404], ["O", 0.0454, 0.5192, 0.1314], ["Ta", 0.0993, 0.4492, 0.6077], ["La", 0.1002, 0.1612, 0.2992], ["O", 0.3583, 0.664, 0.8032], ["O", 0.0508, 0.1504, 0.4916], ["Ta", 0.5969, 0.0525, 0.8153], ["O", 0.8812, 0.3779, 0.861], ["O", 0.5732, 0.6354, 0.4517], ["O", 0.8262, 0.4422, 0.0673], ["O", 0.1415, 0.2109, 0.1017], ["O", 0.6373, 0.852, 0.487], ["O", 0.8075, 0.8988, 0.074], ["O", 0.1839, 0.939, 0.2723], ["O", 0.9578, 0.6102, 0.8996], ["O", 0.3218, 0.3506, 0.8619], ["O", 0.3674, 0.38, 0.4709], ["O", 0.465, 0.9606, 0.4029], ["O", 0.5236, 0.1978, 0.484], ["O", 0.9513, 0.8085, 0.7486], ["O", 0.5572, 0.9786, 0.969], ["O", 0.8293, 0.0379, 0.5559], ["O", 0.2445, 0.5048, 0.6507], ["Ta", 0.6195, 0.5386, 0.7006], ["Ta", 0.8156, 0.4298, 0.4637], ["O", 0.7035, 0.461, 0.3436], ["O", 0.6787, 0.6838, 0.7143], ["O", 0.5708, 0.3663, 0.6619], ["O", 0.7771, 0.1196, 0.0751], ["Ta", 0.8518, 0.0092, 0.9658], ["O", 0.6719, 0.9959, 0.25], ["Ta", 0.1992, 0.7666, 0.2548], ["Ta", 0.9992, 0.2731, 0.8276], ["O", 0.0133, 0.5632, 0.678], ["La", 0.7766, 0.8476, 0.6508], ["O", 0.3565, 0.1712, 0.9895], ["O", 0.9568, 0.3715, 0.538], ["O", 0.988, 0.0473, 0.1429], ["O", 0.647, 0.1974, 0.8418], ["Ta", 0.9053, 0.1776, 0.5421], ["O", 0.9245, 0.5445, 0.3728], ["O", 0.6113, 0.0103, 0.6653], ["O", 0.4259, 0.0728, 0.8216], ["Ta", 0.0507, 0.6951, 0.7784], ["O", 0.1586, 0.7158, 0.9016]]}, "structure_after_r2scan": {"lattice_angstrom": [[11.291, -0.105, 0.113], [-0.105, 11.86, 0.005], [0.113, 0.005, 11.843]], "sites_fractional": [["O", 0.3343, 0.6074, 0.4721], ["O", 0.3558, 0.8735, 0.9218], ["O", 0.2233, 0.5905, 0.2742], ["La", 0.652, 0.0565, 0.4441], ["La", 0.7039, 0.2973, 0.9933], ["O", 0.1996, 0.3861, 0.2759], ["Ta", 0.8261, 0.0163, 0.2126], ["Ta", 0.3122, 0.4873, 0.3758], ["O", 0.2253, 0.0032, 0.0371], ["O", 0.1784, 0.7219, 0.6743], ["Ta", 0.3273, 0.7171, 0.9434], ["O", 0.1332, 0.4884, 0.4533], ["O", 0.7435, 0.4928, 0.5703], ["Ta", 0.3312, 0.975, 0.2937], ["O", 0.0423, 0.6982, 0.281], ["O", 0.1547, 0.1696, 0.8667], ["O", 0.851, 0.1196, 0.3232], ["O", 0.8915, 0.8838, 0.2864], ["O", 0.4229, 0.9724, 0.1553], ["O", 0.4827, 0.5696, 0.6469], ["Ta", 0.4539, 0.2956, 0.5798], ["Ta", 0.0549, 0.5025, 0.2975], ["O", 0.4531, 0.4992, 0.286], ["O", 0.7565, 0.9705, 0.8342], ["O", 0.6165, 0.5937, 0.1242], ["O", 0.2735, 0.7473, 0.1062], ["O", 0.1083, 0.3343, 0.7152], ["O", 0.6169, 0.5101, 0.8596], ["Ta", 0.4988, 0.791, 0.4341], ["O", 0.4126, 0.7833, 0.573], ["Ta", 0.3945, 0.0094, 0.9966], ["O", 0.5061, 0.7132, 0.9785], ["La", 0.6146, 0.8207, 0.1154], ["O", 0.3585, 0.5544, 0.0031], ["La", 0.2881, 0.371, 0.071], ["Ta", 0.6051, 0.5858, 0.2976], ["Ta", 0.5307, 0.5461, 0.9964], ["O", 0.5191, 0.3931, 0.0458], ["O", 0.5229, 0.7421, 0.2721], ["Ta", 0.8883, 0.7383, 0.3489], ["O", 0.3205, 0.8022, 0.3514], ["O", 0.7506, 0.6856, 0.2782], ["Ta", 0.3287, 0.6545, 0.6394], ["Ta", 0.3174, 0.207, 0.8363], ["Ta", 0.0941, 0.0913, 0.0222], ["Ta", 0.9568, 0.4794, 0.9952], ["O", 0.3516, 0.2141, 0.678], ["O", 0.8833, 0.7687, 0.4973], ["O", 0.9612, 0.3693, 0.3201], ["O", 0.2765, 0.1143, 0.3208], ["O", 0.7762, 0.2665, 0.4774], ["O", 0.0841, 0.3824, 0.9494], ["O", 0.0056, 0.9706, 0.9331], ["O", 0.9196, 0.1982, 0.7179], ["O", 0.9417, 0.1696, 0.9475], ["O", 0.0384, 0.512, 0.136], ["Ta", 0.0921, 0.4563, 0.6131], ["La", 0.0786, 0.1959, 0.2975], ["O", 0.3665, 0.6737, 0.7955], ["O", 0.0431, 0.1661, 0.4881], ["Ta", 0.5973, 0.0449, 0.8116], ["O", 0.8807, 0.3786, 0.8665], ["O", 0.5744, 0.6394, 0.4437], ["O", 0.8169, 0.4347, 0.0684], ["O", 0.1475, 0.2208, 0.1016], ["O", 0.6408, 0.8556, 0.4781], ["O", 0.811, 0.8984, 0.0647], ["O", 0.1756, 0.9135, 0.2525], ["O", 0.9567, 0.6091, 0.9087], ["O", 0.3322, 0.3522, 0.8715], ["O", 0.3585, 0.3717, 0.477], ["O", 0.4594, 0.9572, 0.396], ["O", 0.5224, 0.1941, 0.4896], ["O", 0.9504, 0.8064, 0.7567], ["O", 0.5639, 0.978, 0.97], ["O", 0.8274, 0.0476, 0.5579], ["O", 0.2455, 0.5076, 0.6514], ["Ta", 0.6293, 0.5364, 0.6932], ["Ta", 0.8198, 0.424, 0.4493], ["O", 0.6996, 0.4597, 0.3405], ["O", 0.6931, 0.6783, 0.704], ["O", 0.5696, 0.3667, 0.6608], ["O", 0.7728, 0.11, 0.0743], ["Ta", 0.8498, 0.0101, 0.9582], ["O", 0.6704, 0.9747, 0.2506], ["Ta", 0.2052, 0.7537, 0.2464], ["Ta", 0.0037, 0.2774, 0.8336], ["O", 0.0068, 0.5656, 0.6878], ["La", 0.7785, 0.851, 0.6469], ["O", 0.372, 0.1746, 0.9951], ["O", 0.9508, 0.3741, 0.5528], ["O", 0.9951, 0.0554, 0.1476], ["O", 0.6495, 0.1883, 0.835], ["Ta", 0.9017, 0.1886, 0.5585], ["O", 0.9163, 0.5603, 0.3877], ["O", 0.6086, 0.0008, 0.6648], ["O", 0.4237, 0.0669, 0.8285], ["Ta", 0.0498, 0.695, 0.7848], ["O", 0.1639, 0.7156, 0.9023]]}, "run_times": ["r²SCAN and HSE06 on the channel's crystal in our DFT code (8 atoms): 8 s on 16 vCPUs (Intel Xeon).", "melt, quench and vibrations of the glass with PET-MAD, 6 runs (99 atoms): 1,501 to 2,446 s each on 4 vCPUs (AMD EPYC).", "r²SCAN relaxation of the glass in our DFT code, 6 runs (99 atoms): 170 to 598 s each on 16 vCPUs (AMD EPYC, Intel Xeon).", "levels of the glass in our DFT code, once with HSE06 and twice with dielectric-dependent PBE0, 6 runs (99 atoms): 294 to 474 s each on 16 vCPUs (AMD EPYC, Intel Xeon).", "melt and quench of the insulator on the channel with PET-MAD, 10 runs (279 atoms): 674 to 2,924 s each on 16 vCPUs (AMD EPYC, Intel Xeon).", "r²SCAN relaxation of the stack in our DFT code, 10 runs (375 atoms): 217 to 398 s each on 16 vCPUs (AMD EPYC, Intel Xeon)."]}